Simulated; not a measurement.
{"material": "Nb₃Ir on Si(110)", "family": "metallic compounds on silicon and germanium", "design": {"semiconductor": "Si", "face": "(110)", "contact": "Nb3Ir"}, "name": "Nb₃Ir on Si(110)", "semiconductor": "Si", "semiconductor_face": "(110)", "contact": "Nb3Ir", "contact_structure": "relaxed from COD 4124664", "contact_space_group": "Pm-3n", "spin": "none, so any magnetic order is left out", "terminating_element": null, "segregated_element": null, "method": "Periodic cells of alternating semiconductor and contact, each with two interfaces and its own orientation of the contact, which takes the strain. The learned potential PET-MAD chose each cell's endings and arrangement. Our DFT code then relaxed all but the semiconductor's middle in r²SCAN (PAW, 480 eV). A barrier joins r²SCAN's Fermi level to the bulk's HSE06 band edges through the electrostatic potential in that middle, with spin–orbit coupling in the valence edge. It and the interface energy are means of the cell's two interfaces. The interface energy is against the bulk semiconductor and the strained contact, whose strain energy is the learned potential's, at the chemical potentials given, which are in the middle of any range that is left free, and against the pure element for any added atoms. That with no reservoir has each cell at the potentials that favour it least, of those that the two crystals allow. A relaxation has settled once its forces are under 0.12 eV/Å and the next step promises under 0.03 eV, or once they are under 0.35 eV/Å and two steps have gained under 0.03 eV.", "check_against_measurements": {"summary": "This method failed its comparison with measurements on such contacts. Against published barriers of 12 compound contacts on Si and Ge, half of them sputtered nitrides and most with one reading, it was 0.30 eV off (root mean square). The difference between two contacts was 0.36 eV off, which is worse than the 0.26 eV of predicting none, and had the right sign in only 7 of 18 pairs that differ by 0.2 eV or more. Three of the nitrides, including the worst miss, had an amorphous layer at the interface, which the calculation lacks, but it fails without them too. SiGe and interface energies are unchecked. So these values are this method's, and aren't known to be a real contact's.", "properties": {}}, "notes": ["every interface is clean and at 0 K; the search lets the outer 3 to 4 Å of each crystal mix, which for a reactive metal can take up most or all of the contact, as that may be only 11 Å thick", "the search is short and can miss the lowest arrangement, and the barriers have no image lowering or band bending", "the k-mesh is shifted to leave out the zone's centre, so states at a band's very edge aren't sampled; a negative barrier means that the Fermi level lies in the band, and its size is rough", "VASP supplied the band edges' small steps from the k-mesh to the true extrema, and the spin–orbit shift"], "caution": "Some of these results are doubtful; see the notes after them.", "electron_barrier_eV": 0.41, "hole_barrier_eV": 0.7, "hse06_band_gap_eV": 1.12, "interface_energy_J_per_m2": 0.38, "interface_energy_with_no_reservoir_J_per_m2": 0.5, "values_are": "means over the cells", "cells_without_a_result": 0, "barrier_standard_error_eV": 0.15, "barrier_standard_error_is": "from the difference between a cell's two interfaces", "chemical_potentials_against_the_elements_eV": {"Si": 0.0, "Nb": -0.33, "Ir": -0.98}, "cells": [{"contact_face": "(210)", "contact_strains_percent": [5.6, 0.2], "area_angstrom2": 62.8, "formula": "Ir11Nb35Si80", "electron_barrier_eV": 0.42, "hole_barrier_eV": 0.7, "interface_energy_J_per_m2": 0.27, "rough_electron_barriers_at_the_semiconductors_upper_and_lower_faces_from_the_field_in_its_middle_eV": [0.15, 0.69], "depth_of_the_deepest_atom_whose_bonding_differs_from_the_bulks_angstrom": 3.9, "k_mesh": [6, 2, 1], "largest_force_eV_per_angstrom": 0.096, "relaxation_settled": true, "thickest_mixed_layer_angstrom": 2.4, "contact_atoms": 46, "contact_atoms_over_3.6_angstrom_from_the_semiconductors": 22, "structure_from_the_learned_potential": {"lattice_angstrom": [[0.0, 5.44, 0.0], [-11.539, 0.0, 0.0], [5.407, 1.972, 37.04]], "species": ["Nb", "Nb", "Ir", "Nb", "Nb", "Nb", "Ir", "Nb", "Ir", "Si", "Nb", "Nb", "Nb", "Nb", "Si", "Si", "Si", "Si", "Si", "Si", "Nb", "Nb", "Si", "Si", "Si", "Si", "Si", "Si", "Si", "Si", "Si", "Si", "Si", "Si", "Si", "Si", "Si", "Si", "Si", "Si", "Si", "Si", "Si", "Si", "Si", "Si", "Si", "Si", "Si", "Si", "Si", "Si", "Si", "Si", "Si", "Si", "Si", "Si", "Si", "Si", "Si", "Si", "Si", "Si", "Si", "Si", "Si", "Si", "Si", "Si", "Si", "Si", "Si", "Si", "Si", "Si", "Si", "Si", "Si", "Si", "Si", "Si", "Si", "Si", "Si", "Si", "Si", "Si", "Nb", "Si", "Si", "Si", "Si", "Nb", "Si", "Nb", "Si", "Ir", "Nb", "Si", "Ir", "Nb", "Nb", "Nb", "Nb", "Ir", "Nb", "Nb", "Ir", "Nb", "Ir", "Nb", "Nb", "Nb", "Nb", "Nb", "Ir", "Nb", "Ir", "Nb", "Nb", "Nb", "Nb", "Nb", "Ir", "Nb"], "cartesian_positions_angstrom": [[-3.128, 3.237, -16.346], [-5.994, 4.517, -16.219], [-8.901, 4.506, -16.244], [-0.228, 4.547, -16.117], [-3.112, 0.489, -16.119], [-7.709, 1.781, -15.678], [-0.785, 1.822, -15.181], [-5.33, 1.733, -14.327], [-4.353, 4.438, -14.124], [-2.884, 2.34, -13.989], [-7.234, 4.482, -13.927], [-9.986, 3.162, -13.903], [-9.946, 0.45, -13.844], [-1.38, 4.442, -13.616], [-7.714, 1.628, -13.08], [-0.669, 1.452, -12.877], [-3.322, 0.404, -12.449], [-6.058, 3.044, -12.03], [-8.704, 4.4, -11.806], [-11.136, 4.878, -11.758], [-5.795, 0.255, -11.628], [-3.59, 3.023, -11.574], [-10.125, 2.208, -11.528], [-0.987, 3.01, -11.194], [-7.721, 5.36, -9.826], [-3.795, 5.06, -9.752], [-5.076, 1.762, -9.747], [-2.16, 1.409, -9.633], [-0.067, 0.141, -9.536], [-9.587, 1.326, -9.463], [-7.654, 4.092, -7.8], [-0.064, 4.06, -7.724], [-5.724, 2.721, -7.696], [-1.982, 2.684, -7.649], [-9.608, 2.796, -7.671], [-3.851, 4.097, -7.605], [-1.911, 1.348, -5.739], [-9.606, 1.363, -5.785], [-5.776, 1.36, -5.777], [0.003, -0.012, -5.785], [-7.681, -0.018, -5.818], [-3.846, 0.031, -5.733], [0.0, 4.08, -3.846], [-7.693, 4.08, -3.846], [-3.846, 4.08, -3.846], [-9.616, 2.72, -3.846], [-5.77, 2.72, -3.846], [-1.923, 2.72, -3.846], [-9.616, 1.36, -1.923], [-5.77, 1.36, -1.923], [-1.923, 1.36, -1.923], [-7.693, 0.0, -1.923], [-3.846, 0.0, -1.923], [0.0, 0.0, -1.923], [-7.693, 4.08, 0.0], [-3.846, 4.08, 0.0], [0.0, 4.08, 0.0], [-5.77, 2.72, 0.0], [-1.923, 2.72, 0.0], [-9.616, 2.72, 0.0], [-5.77, 1.36, 1.923], [-1.923, 1.36, 1.923], [-9.616, 1.36, 1.923], [-3.846, 0.0, 1.923], [0.0, 0.0, 1.923], [-7.693, 0.0, 1.923], [-3.846, 4.08, 3.846], [0.0, 4.08, 3.846], [-7.693, 4.08, 3.846], [-1.923, 2.72, 3.846], [-9.616, 2.72, 3.846], [-5.77, 2.72, 3.846], [-1.908, 1.33, 5.737], [-9.632, 1.353, 5.777], [-5.789, 1.362, 5.79], [0.013, -0.01, 5.8], [-7.709, 0.005, 5.764], [-3.862, 0.007, 5.746], [-3.875, 4.007, 7.596], [-1.846, 2.751, 7.584], [-7.758, 4.049, 7.651], [-9.664, 2.69, 7.707], [-5.825, 2.68, 7.752], [-11.494, 4.178, 7.804], [-4.015, 0.101, 9.326], [-2.055, 1.368, 9.478], [-8.376, 5.059, 9.659], [-5.929, 1.368, 9.721], [-1.857, 4.173, 9.825], [-9.38, 1.816, 9.883], [-10.824, 4.968, 10.169], [-6.719, 3.796, 10.955], [-3.014, 2.416, 11.451], [-7.466, 1.121, 11.641], [-0.23, 3.235, 11.639], [-4.609, 5.072, 11.802], [-1.326, 0.511, 11.835], [-10.51, 1.179, 11.901], [-9.242, 3.804, 11.996], [-5.154, 2.335, 12.364], [-2.158, 3.988, 12.99], [-7.005, 3.823, 13.532], [-2.873, 1.164, 13.893], [-8.672, 1.072, 14.033], [-11.451, 5.105, 14.079], [-5.846, 0.981, 14.168], [-11.498, 2.386, 14.156], [-4.608, 3.805, 14.627], [-9.246, 3.768, 15.15], [-2.296, 3.818, 15.729], [-1.188, 1.049, 16.299], [-6.941, 5.153, 16.338], [-6.933, 2.43, 16.314], [-9.786, 1.057, 16.303], [-4.029, 1.086, 16.286], [-11.559, 3.806, 16.91], [-4.615, 3.778, 17.428], [-9.232, 3.757, 17.99], [-8.068, 1.11, 18.573], [-2.335, 5.142, 18.57], [-2.326, 2.42, 18.556], [-5.207, 1.062, 18.58], [-10.99, 1.091, 18.579], [-6.934, 3.778, 19.126], [-11.558, 3.776, 19.73], [-4.632, 3.769, 20.288]]}, "structure_relaxed_in_r2scan": {"lattice_angstrom": [[0.0, 5.44, 0.0], [-11.539, 0.0, 0.0], [5.429, 2.042, 36.99]], "species": ["Nb", "Nb", "Ir", "Nb", "Nb", "Nb", "Ir", "Nb", "Ir", "Si", "Nb", "Nb", "Nb", "Nb", "Si", "Si", "Si", "Si", "Si", "Si", "Nb", "Nb", "Si", "Si", "Si", "Si", "Si", "Si", "Si", "Si", "Si", "Si", "Si", "Si", "Si", "Si", "Si", "Si", "Si", "Si", "Si", "Si", "Si", "Si", "Si", "Si", "Si", "Si", "Si", "Si", "Si", "Si", "Si", "Si", "Si", "Si", "Si", "Si", "Si", "Si", "Si", "Si", "Si", "Si", "Si", "Si", "Si", "Si", "Si", "Si", "Si", "Si", "Si", "Si", "Si", "Si", "Si", "Si", "Si", "Si", "Si", "Si", "Si", "Si", "Si", "Si", "Si", "Si", "Nb", "Si", "Si", "Si", "Si", "Nb", "Si", "Nb", "Si", "Ir", "Nb", "Si", "Ir", "Nb", "Nb", "Nb", "Nb", "Ir", "Nb", "Nb", "Ir", "Nb", "Ir", "Nb", "Nb", "Nb", "Nb", "Nb", "Ir", "Nb", "Ir", "Nb", "Nb", "Nb", "Nb", "Nb", "Ir", "Nb"], "cartesian_positions_angstrom": [[-3.152, 3.179, -16.322], [-6.037, 4.435, -16.22], [-8.92, 4.472, -16.241], [-0.272, 4.48, -16.107], [-3.146, 0.439, -16.124], [-7.734, 1.729, -15.662], [-0.816, 1.75, -15.15], [-5.317, 1.676, -14.332], [-4.375, 4.388, -14.078], [-2.871, 2.316, -13.95], [-7.225, 4.38, -13.949], [-9.968, 3.114, -13.937], [-9.954, 0.396, -13.844], [-1.375, 4.418, -13.605], [-7.7, 1.514, -13.06], [-0.61, 1.362, -12.835], [-3.316, 0.394, -12.45], [-6.085, 2.977, -12.044], [-8.633, 4.556, -11.814], [-11.102, 4.736, -11.701], [-5.801, 0.216, -11.616], [-3.644, 2.981, -11.561], [-10.065, 2.252, -11.544], [-1.016, 2.93, -11.24], [-7.706, 5.42, -9.772], [-3.76, 5.035, -9.753], [-5.076, 1.694, -9.725], [-2.188, 1.428, -9.61], [-0.058, 0.195, -9.545], [-9.568, 1.376, -9.467], [-7.653, 4.102, -7.791], [-0.074, 4.096, -7.736], [-5.734, 2.707, -7.69], [-1.984, 2.703, -7.637], [-9.619, 2.828, -7.67], [-3.86, 4.094, -7.602], [-1.911, 1.353, -5.738], [-9.614, 1.374, -5.793], [-5.782, 1.357, -5.767], [0.0, -0.004, -5.784], [-7.686, -0.009, -5.811], [-3.847, 0.033, -5.731], [0.0, 4.08, -3.846], [-7.693, 4.08, -3.846], [-3.846, 4.08, -3.846], [-9.616, 2.72, -3.846], [-5.77, 2.72, -3.846], [-1.923, 2.72, -3.846], [-9.616, 1.36, -1.923], [-5.77, 1.36, -1.923], [-1.923, 1.36, -1.923], [-7.693, 0.0, -1.923], [-3.846, 0.0, -1.923], [0.0, 0.0, -1.923], [-7.693, 4.08, 0.0], [-3.846, 4.08, 0.0], [0.0, 4.08, 0.0], [-5.77, 2.72, 0.0], [-1.923, 2.72, 0.0], [-9.616, 2.72, 0.0], [-5.77, 1.36, 1.923], [-1.923, 1.36, 1.923], [-9.616, 1.36, 1.923], [-3.846, 0.0, 1.923], [0.0, 0.0, 1.923], [-7.693, 0.0, 1.923], [-3.846, 4.08, 3.846], [0.0, 4.08, 3.846], [-7.693, 4.08, 3.846], [-1.923, 2.72, 3.846], [-9.616, 2.72, 3.846], [-5.77, 2.72, 3.846], [-1.915, 1.33, 5.738], [-9.647, 1.354, 5.777], [-5.784, 1.363, 5.782], [-0.0, -0.023, 5.813], [-7.713, 0.015, 5.762], [-3.86, 0.002, 5.753], [-3.85, 4.022, 7.615], [-1.854, 2.721, 7.613], [-7.744, 4.066, 7.65], [-9.67, 2.699, 7.702], [-5.816, 2.698, 7.733], [-11.509, 4.161, 7.822], [-4.04, 0.082, 9.375], [-2.098, 1.385, 9.535], [-8.426, 5.05, 9.656], [-5.945, 1.378, 9.682], [-1.851, 4.214, 9.87], [-9.434, 1.742, 9.837], [-10.859, 4.974, 10.194], [-6.743, 3.738, 10.949], [-3.065, 2.501, 11.439], [-7.481, 1.148, 11.591], [-0.228, 3.218, 11.639], [-4.644, 4.953, 11.828], [-1.278, 0.524, 11.809], [-10.453, 1.184, 11.926], [-9.262, 3.839, 11.99], [-5.18, 2.272, 12.283], [-2.116, 4.005, 12.974], [-6.999, 3.821, 13.523], [-2.855, 1.174, 13.859], [-8.641, 1.08, 14.014], [-11.416, 5.128, 14.091], [-5.845, 1.001, 14.158], [-11.494, 2.418, 14.153], [-4.591, 3.837, 14.586], [-9.214, 3.786, 15.137], [-2.289, 3.863, 15.696], [-1.181, 1.09, 16.295], [-6.918, 5.166, 16.323], [-6.904, 2.451, 16.303], [-9.783, 1.083, 16.294], [-4.007, 1.102, 16.245], [-11.531, 3.824, 16.873], [-4.603, 3.802, 17.399], [-9.237, 3.774, 17.973], [-8.069, 1.108, 18.549], [-2.33, 5.152, 18.544], [-2.321, 2.436, 18.53], [-5.189, 1.078, 18.552], [-10.977, 1.102, 18.548], [-6.918, 3.78, 19.092], [-11.551, 3.788, 19.701], [-4.644, 3.779, 20.244]]}}, {"contact_face": "(100)", "contact_strains_percent": [5.6, -0.4], "area_angstrom2": 83.7, "formula": "Ir18Nb59Si104", "electron_barrier_eV": 0.41, "hole_barrier_eV": 0.71, "interface_energy_J_per_m2": 0.5, "rough_electron_barriers_at_the_semiconductors_upper_and_lower_faces_from_the_field_in_its_middle_eV": [0.3, 0.52], "k_mesh": [6, 2, 1], "largest_force_eV_per_angstrom": 0.025, "relaxation_settled": true, "thickest_mixed_layer_angstrom": 1.2, "contact_atoms": 77, "contact_atoms_over_3.6_angstrom_from_the_semiconductors": 50, "structure_from_the_learned_potential": {"lattice_angstrom": [[0.0, 5.44, 0.0], [-15.386, 0.0, 0.0], [4.744, 1.409, 40.152]], "species": ["Nb", "Nb", "Nb", "Nb", "Nb", "Nb", "Ir", "Ir", "Ir", "Nb", "Nb", "Nb", "Nb", "Nb", "Nb", "Si", "Si", "Si", "Si", "Si", "Si", "Si", "Si", "Nb", "Si", "Si", "Si", "Si", "Si", "Si", "Si", "Si", "Si", "Si", "Si", "Si", "Si", "Si", "Si", "Si", "Si", "Si", "Si", "Si", "Si", "Si", "Si", "Si", "Si", "Si", "Si", "Si", "Si", "Si", "Si", "Si", "Si", "Si", "Si", "Si", "Si", "Si", "Si", "Si", "Si", "Si", "Si", "Si", "Si", "Si", "Si", "Si", "Si", "Si", "Si", "Si", "Si", "Si", "Si", "Si", "Si", "Si", "Si", "Si", "Si", "Si", "Si", "Si", "Si", "Si", "Si", "Si", "Si", "Si", "Si", "Si", "Si", "Si", "Si", "Si", "Si", "Si", "Si", "Si", "Si", "Si", "Si", "Si", "Si", "Si", "Si", "Si", "Nb", "Nb", "Si", "Si", "Si", "Si", "Si", "Si", "Nb", "Nb", "Si", "Si", "Nb", "Nb", "Nb", "Nb", "Ir", "Ir", "Nb", "Nb", "Ir", "Nb", "Nb", "Nb", "Ir", "Ir", "Ir", "Nb", "Nb", "Nb", "Nb", "Nb", "Nb", "Nb", "Nb", "Nb", "Ir", "Ir", "Ir", "Nb", "Nb", "Nb", "Nb", "Nb", "Nb", "Nb", "Nb", "Nb", "Ir", "Ir", "Ir", "Nb", "Nb", "Nb", "Nb", "Nb", "Nb", "Nb", "Nb", "Nb", "Ir", "Ir", "Ir", "Nb", "Nb", "Nb", "Nb", "Nb", "Nb"], "cartesian_positions_angstrom": [[-15.336, 4.68, -15.003], [-5.07, 4.715, -14.966], [-10.22, 4.724, -14.973], [-7.644, 3.388, -13.883], [-12.785, 3.355, -13.898], [-2.532, 3.342, -13.845], [-10.171, 2.025, -13.844], [-15.332, 1.917, -13.857], [-5.052, 1.976, -13.819], [-12.773, 0.628, -13.724], [-2.482, 0.61, -13.699], [-7.666, 0.647, -13.682], [-10.304, 4.719, -12.336], [-5.07, 4.73, -12.333], [-15.293, 4.564, -12.285], [-11.518, 2.19, -11.846], [-6.329, 2.234, -11.81], [-1.237, 2.226, -11.778], [-8.962, 2.257, -11.733], [-14.039, 2.179, -11.748], [-2.465, 4.494, -11.535], [-12.798, 4.522, -11.541], [-7.674, 4.557, -11.538], [-3.78, 1.991, -11.306], [-3.868, 5.247, -9.747], [-15.387, 5.336, -9.739], [-11.549, 0.013, -9.706], [-9.516, 1.288, -9.635], [-5.76, 1.389, -9.587], [-1.868, 1.348, -9.556], [-13.516, 1.371, -9.568], [-7.605, 5.401, -9.398], [-15.39, 4.097, -7.734], [-9.639, 2.707, -7.731], [-11.534, 4.1, -7.746], [-3.833, 4.097, -7.684], [-13.465, 2.767, -7.698], [-1.916, 2.745, -7.673], [-5.733, 2.72, -7.643], [-7.68, 3.994, -7.589], [-13.456, 1.372, -5.787], [-9.629, 1.362, -5.784], [-5.758, 1.343, -5.75], [-1.911, 1.37, -5.766], [-11.54, -0.005, -5.788], [-7.7, 0.007, -5.743], [-3.831, 0.016, -5.76], [0.006, 0.004, -5.788], [-11.539, 4.08, -3.846], [-7.693, 4.08, -3.846], [-3.846, 4.08, -3.846], [0.0, 4.08, -3.846], [-9.616, 2.72, -3.846], [-5.77, 2.72, -3.846], [-1.923, 2.72, -3.846], [-13.462, 2.72, -3.846], [-9.616, 1.36, -1.923], [-5.77, 1.36, -1.923], [-1.923, 1.36, -1.923], [-13.462, 1.36, -1.923], [-7.693, 0.0, -1.923], [-3.846, 0.0, -1.923], [0.0, 0.0, -1.923], [-11.539, 0.0, -1.923], [-7.693, 4.08, 0.0], [-3.846, 4.08, 0.0], [0.0, 4.08, 0.0], [-11.539, 4.08, 0.0], [-5.77, 2.72, 0.0], [-1.923, 2.72, 0.0], [-13.462, 2.72, 0.0], [-9.616, 2.72, 0.0], [-5.77, 1.36, 1.923], [-1.923, 1.36, 1.923], [-13.462, 1.36, 1.923], [-9.616, 1.36, 1.923], [-3.846, 0.0, 1.923], [0.0, 0.0, 1.923], [-11.539, 0.0, 1.923], [-7.693, 0.0, 1.923], [-3.846, 4.08, 3.846], [0.0, 4.08, 3.846], [-11.539, 4.08, 3.846], [-7.693, 4.08, 3.846], [-1.923, 2.72, 3.846], [-13.462, 2.72, 3.846], [-9.616, 2.72, 3.846], [-5.77, 2.72, 3.846], [-1.936, 1.374, 5.82], [-13.474, 1.371, 5.762], [-9.614, 1.334, 5.735], [-5.763, 1.331, 5.753], [-0.014, 0.024, 5.756], [-11.549, 0.022, 5.737], [-7.689, -0.016, 5.763], [-3.842, -0.019, 5.821], [-7.712, 3.983, 7.634], [-13.456, 2.808, 7.635], [-11.513, 4.103, 7.638], [-9.656, 2.688, 7.637], [-0.031, 4.137, 7.684], [-5.752, 2.651, 7.683], [-3.872, 4.044, 7.77], [-1.91, 2.743, 7.772], [-13.322, 1.4, 9.496], [-7.849, 5.385, 9.5], [-5.862, 1.262, 9.586], [-15.306, 0.079, 9.593], [-11.476, 5.358, 9.619], [-9.697, 1.425, 9.616], [-4.307, 4.892, 9.939], [-1.476, 1.894, 9.943], [-7.737, 2.127, 11.223], [-13.434, 4.668, 11.232], [-0.272, 3.311, 11.404], [-5.516, 3.481, 11.402], [-2.802, 4.792, 11.775], [-2.991, 2.019, 11.776], [-13.432, 1.981, 11.796], [-7.74, 4.813, 11.797], [-5.332, 0.78, 12.251], [-0.457, 0.574, 12.252], [-10.025, 1.682, 12.289], [-11.148, 5.126, 12.294], [-11.908, 3.206, 13.695], [-9.267, 3.597, 13.697], [-1.616, 3.368, 13.758], [-4.175, 3.439, 13.764], [-7.954, 0.85, 13.731], [-13.222, 0.512, 13.736], [-14.506, 3.309, 13.78], [-6.669, 3.494, 13.78], [-2.896, 0.682, 13.877], [-10.589, 0.681, 14.823], [-0.313, 0.625, 14.968], [-5.478, 0.74, 14.967], [-5.448, 3.424, 16.283], [-0.346, 3.373, 16.281], [-10.591, 3.398, 16.227], [-2.886, 2.041, 16.294], [-13.127, 2.01, 16.252], [-8.067, 2.073, 16.208], [-2.906, 4.767, 16.292], [-13.112, 4.732, 16.21], [-8.049, 4.795, 16.248], [-5.48, 0.71, 17.499], [-0.313, 0.662, 17.5], [-10.59, 0.683, 17.455], [-2.896, 0.676, 18.804], [-13.151, 0.657, 18.774], [-8.03, 0.691, 18.768], [-4.173, 3.415, 18.807], [-14.42, 3.396, 18.774], [-9.306, 3.403, 18.763], [-6.756, 3.415, 18.771], [-1.614, 3.4, 18.81], [-11.872, 3.406, 18.769], [-5.459, 0.693, 20.059], [-0.333, 0.676, 20.062], [-10.594, 0.683, 20.03], [-5.469, 3.397, 21.312], [-0.327, 3.39, 21.321], [-10.594, 3.392, 21.298], [-2.894, 2.042, 21.314], [-13.156, 2.032, 21.3], [-8.026, 2.043, 21.292], [-2.897, 4.764, 21.339], [-13.159, 4.752, 21.323], [-8.028, 4.763, 21.31], [-5.462, 0.673, 22.602], [-0.334, 0.667, 22.61], [-10.592, 0.661, 22.592], [-2.895, 0.705, 23.853], [-13.154, 0.683, 23.835], [-8.032, 0.7, 23.822], [-4.174, 3.367, 23.834], [-14.431, 3.36, 23.86], [-9.306, 3.362, 23.828], [-6.747, 3.372, 23.844], [-1.623, 3.368, 23.846], [-11.873, 3.369, 23.846]]}, "structure_relaxed_in_r2scan": {"lattice_angstrom": [[0.0, 5.44, 0.0], [-15.386, 0.0, 0.0], [4.729, 1.464, 40.16]], "species": ["Nb", "Nb", "Nb", "Nb", "Nb", "Nb", "Ir", "Ir", "Ir", "Nb", "Nb", "Nb", "Nb", "Nb", "Nb", "Si", "Si", "Si", "Si", "Si", "Si", "Si", "Si", "Nb", "Si", "Si", "Si", "Si", "Si", "Si", "Si", "Si", "Si", "Si", "Si", "Si", "Si", "Si", "Si", "Si", "Si", "Si", "Si", "Si", "Si", "Si", "Si", "Si", "Si", "Si", "Si", "Si", "Si", "Si", "Si", "Si", "Si", "Si", "Si", "Si", "Si", "Si", "Si", "Si", "Si", "Si", "Si", "Si", "Si", "Si", "Si", "Si", "Si", "Si", "Si", "Si", "Si", "Si", "Si", "Si", "Si", "Si", "Si", "Si", "Si", "Si", "Si", "Si", "Si", "Si", "Si", "Si", "Si", "Si", "Si", "Si", "Si", "Si", "Si", "Si", "Si", "Si", "Si", "Si", "Si", "Si", "Si", "Si", "Si", "Si", "Si", "Si", "Nb", "Nb", "Si", "Si", "Si", "Si", "Si", "Si", "Nb", "Nb", "Si", "Si", "Nb", "Nb", "Nb", "Nb", "Ir", "Ir", "Nb", "Nb", "Ir", "Nb", "Nb", "Nb", "Ir", "Ir", "Ir", "Nb", "Nb", "Nb", "Nb", "Nb", "Nb", "Nb", "Nb", "Nb", "Ir", "Ir", "Ir", "Nb", "Nb", "Nb", "Nb", "Nb", "Nb", "Nb", "Nb", "Nb", "Ir", "Ir", "Ir", "Nb", "Nb", "Nb", "Nb", "Nb", "Nb", "Nb", "Nb", "Nb", "Ir", "Ir", "Ir", "Nb", "Nb", "Nb", "Nb", "Nb", "Nb"], "cartesian_positions_angstrom": [[-15.319, 4.643, -14.976], [-5.048, 4.66, -14.946], [-10.185, 4.697, -14.972], [-7.61, 3.34, -13.906], [-12.774, 3.324, -13.902], [-2.503, 3.269, -13.834], [-10.15, 1.949, -13.853], [-15.311, 1.85, -13.782], [-5.048, 1.897, -13.828], [-12.765, 0.616, -13.729], [-2.469, 0.569, -13.667], [-7.622, 0.621, -13.662], [-10.196, 4.644, -12.402], [-5.04, 4.643, -12.356], [-15.249, 4.533, -12.274], [-11.487, 2.216, -11.858], [-6.321, 2.205, -11.776], [-1.194, 2.231, -11.719], [-8.925, 2.215, -11.729], [-13.98, 2.177, -11.712], [-2.432, 4.416, -11.526], [-12.724, 4.507, -11.537], [-7.618, 4.478, -11.527], [-3.76, 1.919, -11.332], [-3.855, 5.224, -9.798], [-15.368, 5.306, -9.712], [-11.555, 0.01, -9.668], [-9.514, 1.285, -9.645], [-5.765, 1.404, -9.572], [-1.836, 1.304, -9.554], [-13.526, 1.341, -9.545], [-7.593, 5.387, -9.401], [-15.398, 4.063, -7.72], [-9.642, 2.696, -7.729], [-11.54, 4.085, -7.727], [-3.838, 4.104, -7.703], [-13.464, 2.743, -7.684], [-1.934, 2.72, -7.685], [-5.742, 2.729, -7.637], [-7.692, 3.997, -7.578], [-13.462, 1.358, -5.776], [-9.636, 1.361, -5.78], [-5.76, 1.344, -5.748], [-1.921, 1.364, -5.763], [-11.542, -0.01, -5.785], [-7.707, 0.012, -5.745], [-3.836, 0.01, -5.768], [-0.002, -0.004, -5.793], [-11.539, 4.08, -3.846], [-7.693, 4.08, -3.846], [-3.846, 4.08, -3.846], [0.0, 4.08, -3.846], [-9.616, 2.72, -3.846], [-5.77, 2.72, -3.846], [-1.923, 2.72, -3.846], [-13.462, 2.72, -3.846], [-9.616, 1.36, -1.923], [-5.77, 1.36, -1.923], [-1.923, 1.36, -1.923], [-13.462, 1.36, -1.923], [-7.693, 0.0, -1.923], [-3.846, 0.0, -1.923], [0.0, 0.0, -1.923], [-11.539, 0.0, -1.923], [-7.693, 4.08, 0.0], [-3.846, 4.08, 0.0], [0.0, 4.08, 0.0], [-11.539, 4.08, 0.0], [-5.77, 2.72, 0.0], [-1.923, 2.72, 0.0], [-13.462, 2.72, 0.0], [-9.616, 2.72, 0.0], [-5.77, 1.36, 1.923], [-1.923, 1.36, 1.923], [-13.462, 1.36, 1.923], [-9.616, 1.36, 1.923], [-3.846, 0.0, 1.923], [0.0, 0.0, 1.923], [-11.539, 0.0, 1.923], [-7.693, 0.0, 1.923], [-3.846, 4.08, 3.846], [0.0, 4.08, 3.846], [-11.539, 4.08, 3.846], [-7.693, 4.08, 3.846], [-1.923, 2.72, 3.846], [-13.462, 2.72, 3.846], [-9.616, 2.72, 3.846], [-5.77, 2.72, 3.846], [-1.93, 1.372, 5.823], [-13.478, 1.382, 5.769], [-9.607, 1.329, 5.722], [-5.767, 1.344, 5.772], [-0.005, 0.014, 5.773], [-11.551, 0.03, 5.723], [-7.68, -0.022, 5.769], [-3.842, -0.013, 5.823], [-7.705, 4.0, 7.66], [-13.454, 2.798, 7.661], [-11.507, 4.11, 7.61], [-9.653, 2.689, 7.61], [-0.033, 4.15, 7.734], [-5.74, 2.649, 7.732], [-3.866, 4.052, 7.77], [-1.907, 2.747, 7.77], [-13.311, 1.396, 9.538], [-7.853, 5.403, 9.536], [-5.835, 1.264, 9.658], [-15.328, 0.096, 9.659], [-11.442, 5.338, 9.599], [-9.721, 1.46, 9.597], [-4.309, 4.872, 9.971], [-1.467, 1.928, 9.972], [-7.796, 2.161, 11.184], [-13.367, 4.637, 11.186], [-0.218, 3.333, 11.403], [-5.56, 3.466, 11.4], [-2.845, 4.831, 11.843], [-2.933, 1.966, 11.842], [-13.415, 1.934, 11.817], [-7.753, 4.865, 11.814], [-5.34, 0.768, 12.345], [-0.438, 0.59, 12.349], [-9.87, 1.553, 12.412], [-11.295, 5.246, 12.414], [-11.913, 3.22, 13.748], [-9.254, 3.578, 13.745], [-1.617, 3.369, 13.768], [-4.162, 3.427, 13.765], [-7.908, 0.794, 13.831], [-13.256, 0.566, 13.834], [-14.482, 3.35, 13.795], [-6.683, 3.449, 13.79], [-2.89, 0.68, 13.975], [-10.585, 0.682, 14.894], [-0.338, 0.651, 15.004], [-5.441, 0.709, 14.997], [-5.462, 3.42, 16.297], [-0.319, 3.379, 16.301], [-10.583, 3.401, 16.269], [-2.888, 2.038, 16.31], [-13.131, 2.002, 16.292], [-8.055, 2.08, 16.248], [-2.89, 4.756, 16.305], [-13.11, 4.719, 16.252], [-8.039, 4.796, 16.283], [-5.466, 0.701, 17.544], [-0.31, 0.657, 17.55], [-10.583, 0.684, 17.491], [-2.89, 0.677, 18.829], [-13.138, 0.664, 18.814], [-8.026, 0.683, 18.802], [-4.172, 3.404, 18.831], [-14.428, 3.402, 18.82], [-9.308, 3.405, 18.807], [-6.738, 3.403, 18.808], [-1.607, 3.398, 18.829], [-11.864, 3.395, 18.812], [-5.459, 0.683, 20.078], [-0.321, 0.67, 20.094], [-10.586, 0.68, 20.054], [-5.451, 3.409, 21.34], [-0.328, 3.395, 21.36], [-10.595, 3.403, 21.338], [-2.888, 2.027, 21.343], [-13.149, 2.026, 21.346], [-8.023, 2.041, 21.333], [-2.886, 4.753, 21.357], [-13.148, 4.75, 21.36], [-8.031, 4.764, 21.337], [-5.462, 0.696, 22.624], [-0.313, 0.683, 22.641], [-10.583, 0.681, 22.637], [-2.893, 0.711, 23.9], [-13.141, 0.705, 23.88], [-8.021, 0.729, 23.866], [-4.168, 3.384, 23.85], [-14.424, 3.374, 23.913], [-9.305, 3.385, 23.853], [-6.738, 3.401, 23.862], [-1.606, 3.378, 23.866], [-11.858, 3.382, 23.887]]}}], "notes_on_the_results": {"notes": ["in 1 of its 2 cells the two crystals have mixed, so the interface isn't abrupt: the barrier there is that of the mixed layer found, and not of the contact's own crystal and face, and the interface energy includes the heat of that reaction, as far as this thin cell and short search let it go", "the search could add or remove atoms at the chemical potentials given, as if from a reservoir, and the interface energy includes what that gained; had the two crystals been their only source, with pure elements left over, the same cells would give 0.50 J/m², or less if those elements reacted in turn"]}, "run_times": ["structure search with the learned potential PET-MAD, 4 runs (83 to 181 atoms): 406 to 747 s each on 16 vCPUs (AMD EPYC, Intel Xeon).", "r²SCAN relaxation in our DFT code, 2 runs (126 to 181 atoms): 257 to 817 s each on 16 vCPUs (AMD EPYC, Intel Xeon).", "r²SCAN single point in our DFT code (126 atoms): 299 s on 16 vCPUs (AMD EPYC).", "r²SCAN single point in our DFT code (181 atoms): 244 s on 16 vCPUs (AMD EPYC)."]}